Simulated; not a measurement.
{"formula": "CaMnTi(PO4)3", "space_group": "Cc", "property": "relaxed structure and formation energy", "method": {"name": "r²SCAN+U (U = 1.7 eV on Mn and 1.4 eV on Ti)", "program": "dft", "known_error": "On oxides and halides with a U in our tests, it missed measured formation enthalpies by 0.03 eV per atom and volumes by 1% on average. Its competing phases and elements may have used one too. Put on one zero, their energies agreed within 0.13 meV per atom in nine of ten, but about one magnetic run in fifty ended in another state."}, "notes": ["A learned potential took the relaxation's first steps, and DFT finished it. No distortion of lower symmetry was looked for, except any that an order of spins or orbitals brings, so the crystal may be unstable against one.", "The hull is built from a list of measured and predicted phases of these elements, in the same method. Most of those were relaxed by a learned potential and then loosely by DFT, which in a few left the potential's cell as it was.", "The energies of the metals with a U, and of O₂, F₂ and Cl₂, each have a shift that is fitted to measured formation enthalpies.", "A label such as P1 counts that element's sites, in the structure's order.", "The formation energy is relative to fcc Ca, Mn's fitted energy, Ti's fitted energy, black P (measured enthalpies usually start from red P or else from white P, which lies higher) and O₂'s fitted energy.", "In our tests on oxides, the gap in r²SCAN with a U missed measured ones by 0.5 eV on average, and was about as often too wide as too narrow.", "r²SCAN+U can choose the wrong magnetic order, or give one to a crystal that really has none.", "With a U, an order of the d orbitals can distort a crystal far more than it really does."], "caution": "Some of these results are doubtful; see the notes after them.", "structure": {"cell": {"a": 14.721, "b": 8.629, "c": 8.736, "beta": 123.98}, "sites": [["Ca", "4a", 0, 0.2443, 0], ["Mn", "4a", 0.1394, 0.2443, 0.4341], ["Ti", "4a", 0.3457, 0.2515, 0.0526], ["P", "4a", 0.0957, 0.3924, 0.7338], ["P", "4a", 0.2445, 0.0448, 0.2479], ["P", "4a", 0.3866, 0.3956, 0.7403], ["O", "4a", 0.0032, 0.3118, 0.7381], ["O", "4a", 0.083, 0.4335, 0.2304], ["O", "4a", 0.0902, 0.3471, 0.5607], ["O", "4a", 0.1673, 0.1537, 0.2646], ["O", "4a", 0.1719, 0.0385, 0.5678], ["O", "4a", 0.2027, 0.3343, 0.9118], ["O", "4a", 0.2834, 0.3355, 0.5692], ["O", "4a", 0.3079, 0.064, 0.917], ["O", "4a", 0.3319, 0.145, 0.2486], ["O", "4a", 0.3928, 0.3554, 0.9187], ["O", "4a", 0.393, 0.4255, 0.2392], ["O", "4a", 0.4836, 0.3268, 0.7438]], "relaxed_in": "r²SCAN+U (U = 1.7 eV on Mn and 1.4 eV on Ti)", "before_relaxation": {"source": "a calculated one from the Materials Project", "space_group": "R3c", "cell": {"a": 8.664, "c": 21.992}, "sites": [["Ca", "6a", 0, 0, 0], ["Mn", "6a", 0, 0, 0.1443], ["Ti", "6a", 0, 0, 0.3515], ["P", "18b", 0.0441, 0.3768, 0.4141], ["O", "18b", 0.0158, 0.2041, 0.6891], ["O", "18b", 0.0276, 0.1889, 0.4145], ["O", "18b", 0.1537, 0.4731, 0.4724], ["O", "18b", 0.1656, 0.4773, 0.7487]]}}, "values": {"formation_energy_eV_per_atom": -2.767, "energy_above_hull_meV_per_atom": 15, "band_gap_eV": 0.97, "gap_is_direct": true, "least_direct_gap_eV": 0.97, "density_g_per_cm3": 3.09, "volume_Å3_per_atom": 12.78, "magnetic_order": "ferromagnetic", "kind_of_order_is_decided_in_this_method": true, "net_moment_μB_per_formula_unit": 4.0, "dimensions_of_bonding": 3, "is_polar": true, "nearest_neighbours_Å": {"P–O": 1.5, "Mn–O": 1.85, "Ti–O": 1.89, "Ca–O": 2.34}, "neighbours": {"Ca": "6 O at 2.34 to 2.41 Å", "Mn": "6 O at 1.85 to 2.21 Å [MnO₆ octahedron, uneven bonds, angles 80 to 100°]", "Ti": "6 O at 1.89 to 2.05 Å [TiO₆ octahedron, angles 79 to 97°]", "P1, P2 and P3": "4 O at 1.50 to 1.55 Å", "O1, O9 and O11": "1 P at 1.55 Å, 1 Ti at 2.02 to 2.05 Å (P–O–Ti 136 to 138°) and 1 Ca at 2.39 to 2.41 Å", "O2 and O12": "1 P at 1.51 to 1.53 Å, 1 Mn at 2.03 to 2.21 Å and 1 Ca at 2.34 to 2.35 Å", "O3, O5 and O7": "1 P at 1.50 to 1.52 Å and 1 Mn at 1.85 to 2.03 Å (P–O–Mn 145 to 154°)", "O4": "1 P at 1.54 Å, 1 Mn at 1.91 Å (P–O–Mn 144°) and 1 Ca at 2.38 Å", "O6, O8 and O10": "1 P at 1.55 Å and 1 Ti at 1.89 to 1.90 Å (P–O–Ti 154 to 158°)"}, "shortest_distances_of_other_pairs_Å": {"Ca–Mn": 3.15, "Ca–Ti": 3.24}, "lowest_mixture_of_other_formulas": [{"formula": "CaTi4(PO4)6", "space_group": "R-3", "share_of_atoms": 0.486, "formation_energy_eV_per_atom": -2.91, "structure_is_from": "the Materials Project"}, {"formula": "MnPO4", "space_group": "P2_1/c", "share_of_atoms": 0.306, "formation_energy_eV_per_atom": -2.34, "structure_is_by_analogy": true}, {"formula": "Ca9Mn(PO4)7", "space_group": "Cc", "share_of_atoms": 0.208, "formation_energy_eV_per_atom": -3.129, "structure_is_from": "the Materials Project"}], "energy_above_that_mixture_meV_per_atom": 15}, "notes_on_the_results": {"notes": ["The crystal's relaxation began in space group R3c with 36 atoms in the primitive cell, and didn't keep that symmetry.", "Through its 6 O, Ca shares faces with 1 Mn and 1 Ti, and corners with 6 P. Through its 6 O, Mn shares a face with 1 Ca, and corners with 6 P. Through its 6 O, Ti shares a face with 1 Ca, and corners with 6 P. Through its 4 O, each P shares corners with 2 Ca, 2 Mn and 2 Ti.", "No other structure of this formula was found to lie lower.", "The gap depends on the magnetic order: on the k-points of the final runs in r²SCAN+U, an order with opposed spins at +3.6 meV per Mn has a gap about 0.4 eV wider than the given order's.", "Occupations of the d shells' natural orbitals, out of 1 for each spin, with U = 1.7 eV on Mn and 1.4 eV on Ti: Mn, majority 0.99 × 3, 0.98, 0.40 and minority 0.22, 0.14, 0.09, 0.07, 0.05; Ti, 0.27 × 2, 0.17 × 2, 0.15 in both spins.", "The electrons with a U may settle in several states, and this is the lowest that a search found in this cell. The orbitals with a U have less symmetry than the starting structure, and the atoms were free to follow.", "The band gap is direct, at the zone-boundary point k = (1, 0, 0). Both edges of the gap belong to the majority spin. Here k is in the reciprocal axes of the conventional cell."]}, "run_times": {"relaxation_and_ground_state": ["The learned potential PET-OMat, first guess at the structure, which DFT may not use (36 atoms): 9 s on 4 vCPUs (AMD EPYC).", "r²SCAN+U single point, 6 runs (36 atoms, 3×3×3 k-mesh, spin-polarised): 42 s to 1.8 min each on 4 vCPUs (AMD EPYC), summing to 8.4 min.", "r²SCAN+U single point, 22 runs (spin-polarised): from 16 s (36 atoms, 16 k-points, light settings) to 5.2 min (144 atoms, 30 k-points) on 16 vCPUs (AMD EPYC), summing to 24 min.", "r²SCAN+U search for the lowest filling of the orbitals, 3 runs (36 atoms, spin-polarised, light settings): from 38 s (6 k-points) to 2.4 min (9 k-points) on 4 vCPUs (AMD EPYC), summing to 3.8 min.", "r²SCAN+U relaxation, 2 runs (36 atoms, spin-polarised): 61 s (3×3×3 k-mesh, 8 steps) and 3.5 min (50 k-points, 10 steps) on 16 vCPUs (AMD EPYC).", "r²SCAN+U single point with band energies, 2 runs (36 atoms, 120 k-points, spin-polarised): 67 s (bands at 5 k-points) and 3.5 min (bands at 86 k-points) on 16 vCPUs (AMD EPYC).", "Together these used 9.7 vCPU-hours."]}}